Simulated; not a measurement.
{"formula": "Nb2SnC", "space_group": "P6_3/mmc", "property": "the thermal expansion, the Grüneisen parameter, and the volume and bulk modulus when warm", "method": {"name": "quasi-harmonic phonons, starting from the crystal as relaxed in r²SCAN", "program": "The DFT code; the learned potential PET-OMAD; the learned potential PET-MAD; the learned potential PET-OMat", "settings": {"functional": "r2SCAN", "axes": false}, "run_in": "r²SCAN", "by_quantity": ["bulk modulus: r²SCAN, Reuss's bound at 300 K", "Grüneisen parameter: r²SCAN, quasi-harmonic to first order, at 300 K", "heat capacity: r²SCAN, quasi-harmonic to first order, at constant pressure, with the electrons' part, if any, at 300 K", "linear thermal expansion: r²SCAN, quasi-harmonic to first order, at 300 K; a mean over directions", "mean linear thermal expansion: r²SCAN, quasi-harmonic to first order; a mean over directions"], "in_general": "Phonons at a few wavevectors are calculated with the crystal pulled and pushed, after relaxing it in the chosen functional. Grüneisen's relation gives the expansion, at the volume of 0 K. Further anharmonicity and magnetic disorder are left out. For 50 simple crystals at 300 K, PBEsol and r²SCAN were typically 5–10% off measurement, and one time in ten a quarter off (Adachi, 2009; Corruccini and Gniewek, 1961; others). The DFT code gives the forces and stresses. Our own scripts take the compliance and the phonons by finite differences, and sum over the modes. Learned potentials, on structures that they relaxed, usually guide the choice of wavevectors and swelling.", "caveats": ["Learned potentials only chose its wavevectors and screened its stability.", "This first-order formula was chosen here over the full quasi-harmonic one because it matched measured expansions better, and this crystal may have been among those compared."]}, "values": {"mean_linear_thermal_expansion_at_300_K_by_r²SCAN_in_10⁻⁶/K": 7.6, "mean_linear_thermal_expansion_from_300_to_1000_K_by_r²SCAN_in_10⁻⁶/K": 8.3, "mean_Grüneisen_parameter_at_300_K_by_r²SCAN": 1.69, "thermal_pressure_coefficient_at_300_K_by_r²SCAN_in_MPa/K": 3.79, "Reuss_bulk_modulus_at_300_K_by_r²SCAN_in_GPa": "162.9 (and 169.5 at 0 K without vibrations)", "heat_capacity_at_constant_pressure_at_300_K_by_r²SCAN_in_J/(K·mol_of_atoms)": 21.8, "volume_at_300_K_with_vibrations_by_r²SCAN_in_Å³_per_atom": "16.05 (and 15.91 without them)", "mean_linear_thermal_expansion_at_300_K_in_the_full_quasi-harmonic_approximation_by_r²SCAN_in_10⁻⁶/K": 7.9, "share_of_the_positive_part_of_the_expansion_at_300_K_that_modes_with_a_negative_Grüneisen_parameter_cancel_by_r²SCAN_in_%": 0}, "structure": {"cell": {"a": 3.265, "c": 13.789}, "sites": [["Nb", "4f", "1/3", "2/3", 0.5824], ["Sn", "2c", "1/3", "2/3", 0.25], ["C", "2a", 0, 0, 0]], "relaxed_in": "r²SCAN", "starting_structure": "a calculated one from the Materials Project"}, "notes_on_the_results": {"notes": ["Thermal expansion, quasi-harmonic to first order, in the DFT code with r²SCAN. The phonons are frozen waves at 4 special wavevectors, in supercells of up to 32 atoms, with the crystal pulled and pushed by up to 0.8%. The wavevectors were chosen by the learned potentials PET-OMAD and PET-MAD, which give 7.5 and 6.7 × 10⁻⁶/K for the mean coefficient, on structures that the potentials relaxed and DFT didn't. In our tests such a set typically missed a denser one's mean coefficient by 1%, and one time in ten by 4%.", "At 300 K the mean linear coefficient is 7.6 × 10⁻⁶/K. The mean coefficient is 4.7 at 100 K, 6.8 at 200 K, 8.0 at 400 K, 8.2 at 500 K, 8.4 at 700 K, 8.5 at 1000 K and 8.6 at 1300 K, and averages 8.3 from 300 to 1000 K. The modes and the stiffness are kept as at 0 K, so a real crystal's coefficient usually rises further when hot.", "At 300 K the coefficient is the mean Grüneisen parameter, 1.69, times the heat capacity, 2.23 J/(K cm³), over three times the bulk modulus, 166.3 GPa by Reuss's bound, all at the volume that zero-point motion gives at 0 K. The first two multiply to the thermal pressure coefficient, by which the pressure rises at fixed volume: 3.79 MPa/K. The full quasi-harmonic approximation, which lets the crystal soften as it swells and here, as a simplification, takes each frequency as a straight line in the strain, gives 7.9 × 10⁻⁶/K, which is no surer.", "The lowest third of the modes, at 115 cm⁻¹ on average and with 60% of their kinetic energy on Sn, have a Grüneisen parameter of 1.88, and add 3.2 × 10⁻⁶/K to the mean coefficient. For the middle third (185 cm⁻¹, 84% on Nb) those are 1.83 and 3.0, and for the highest (488 cm⁻¹, 71% on C) 1.31 and 1.5. In our test, a finer set of wavevectors typically moved such a parameter by under 0.1, but by up to 0.4, and a frequency by up to 6%. No mode at these wavevectors has a negative Grüneisen parameter.", "Zero-point motion changes the static crystal's volume by +0.42%, and warming to 300 K by a further +0.46%, which makes 16.05 Å³ per atom. That takes the bulk modulus from the static crystal's 169.5 GPa to 162.9. The heat capacity at 300 K is 21.5 J/(K·mol of atoms) at constant volume, and 21.8 at constant pressure. Of each, 0.3 is the electrons'.", "The calculated modes' frequencies follow, in cm⁻¹ at the volume of 0 K, with each one's Grüneisen parameter under an even pressure in brackets. At A, which stands for 6.2% of the zone: 4 × 42 (2.25), 2 × 67 (2.26), 4 × 96 (2.24), 2 × 179 (2.21), 4 × 187 (1.18), 2 × 256 (1.86), 2 × 530 (1.39), 4 × 616 (1.06). At q = (1/4, 0, 1/2), which stands for 37.5% of the zone: 2 × 78 (2.09), 2 × 88 (1.66), 2 × 121 (1.77), 2 × 126 (2.06), 2 × 150 (2.08), 2 × 170 (1.98), 2 × 186 (1.27), 2 × 203 (2.22), 2 × 249 (1.64), 2 × 541 (1.22), 2 × 584 (1.23), 2 × 598 (1.06). At L, which stands for 18.8% of the zone: 2 × 92 (2.28), 2 × 130 (1.33), 2 × 143 (1.45), 2 × 165 (1.53), 2 × 175 (1.36), 2 × 180 (2.05), 2 × 191 (1.85), 2 × 217 (1.78), 2 × 235 (1.56), 2 × 543 (1.25), 2 × 580 (1.06), 2 × 588 (1.07). At q = (1/4, 1/4, 1/2), which stands for 37.5% of the zone: 2 × 104 (1.85), 2 × 127 (1.68), 2 × 137 (1.69), 2 × 156 (2.23), 2 × 171 (1.50), 2 × 173 (2.25), 2 × 206 (1.89), 2 × 208 (1.84), 2 × 238 (1.49), 2 × 536 (1.24), 2 × 576 (1.14), 2 × 578 (1.12). Here q is in the reciprocal axes of the conventional cell.", "In DFT the crystal is stable at the wavevectors that were calculated, near the volume that zero-point motion gives it, and hasn't been tested elsewhere. The electrons are smeared by 0.25 eV, which can hide an instability that comes from states near the Fermi level. The crystal is stable throughout the zone in the learned potentials PET-OMAD, PET-MAD and PET-OMat, on structures that the potentials relaxed and DFT didn't. Left out are defects, melting and other changes of phase, and any anharmonicity beyond the modes' shift with strain."], "on_the_method": {"caveats": ["The wavevectors were chosen by the learned potentials PET-OMAD and PET-MAD, which give 7.5 and 6.7 × 10⁻⁶/K for the mean coefficient, on structures that the potentials relaxed and DFT didn't. In our tests such a set typically missed a denser one's mean coefficient by 1%, and one time in ten by 4%.", "For the middle third (185 cm⁻¹, 84% on Nb) those are 1.83 and 3.0, and for the highest (488 cm⁻¹, 71% on C) 1.31 and 1.5. In our test, a finer set of wavevectors typically moved such a parameter by under 0.1, but by up to 0.4, and a frequency by up to 6%."]}}, "run_times": {"this_calculation": ["The learned potential PET-OMAD, relaxation, and quasi-harmonic phonons in supercells (8-atom unit cell): 67 s on 4 vCPUs (AMD EPYC).", "The learned potential PET-MAD, relaxation, and quasi-harmonic phonons in supercells (8-atom unit cell): 94 s on 4 vCPUs (AMD EPYC).", "The learned potential PET-OMat, relaxation, and quasi-harmonic phonons in supercells (8-atom unit cell): 76 s on 4 vCPUs (AMD EPYC).", "r²SCAN single point, 10 runs (8 atoms, 900 k-points): 10 to 12 s each on 4 vCPUs (AMD EPYC), summing to 1.9 min.", "r²SCAN single point, 26 runs: from 10 s (16 atoms, 100 k-points) to 91 s (32 atoms, 60 k-points) on 16 vCPUs, summing to 14 min.", "Together these used 4.0 vCPU-hours."]}}